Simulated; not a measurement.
{"formula": "BaO2", "space_group": "Cmce", "property": "Seebeck coefficient against doping and temperature", "of": {"carriers": "electrons"}, "method": {"name": "Boltzmann equation at a constant relaxation time, on HSE06's bands with spin–orbit coupling, as our own script fitted them to its levels and r²SCAN's", "program": "The DFT code and BoltzTraP2 26.3.1", "known_error": "In our only tests with gaps over 1 eV in r²SCAN, on three oxides and TiCoSb, whose gaps reach 2.2 eV, it fell short of all 14 measured coefficients, typically by a third."}, "notes": ["BoltzTraP2 interpolated the bands from 111 k-points that symmetry leaves distinct, and misses further points near the edges by about 2 meV.", "Each mass is that of one parabolic band with as many electrons and the same conductivity or Seebeck coefficient.", "The values without an axis are for grains of all orientations side by side.", "While one sign of carrier conducts, the coefficient depends on how the relaxation time changes with energy, and not on its length. The second set of values has scattering in proportion to the density of states, which in doped crystals missed measurements by more, nearly always falling short, and sometimes had the wrong sign.", "Doping only moves the Fermi level in the static crystal's bands, which is crude at 10²¹ per cm³. Phonon drag and polarons are left out, and whether the crystal can be so doped or so heated isn't calculated.", "The remaining notes are on the crystal's structure and ground state.", "The gap in r²SCAN is typically 20 to 30% too narrow, by our tests."], "caution": "Some of these results are doubtful; see the notes after them.", "structure": {"cell": {"a": 13.581, "b": 8.14, "c": 7.658}, "sites": [["Ba", "8d", 0.2299, 0, 0], ["Ba", "8f", 0, 0.1848, 0.3581], ["O", "16g", 0.1157, 0.0821, 0.7002], ["O", "16g", 0.1392, 0.239, 0.6113]], "relaxed_in": "r²SCAN", "starting_structure": "a calculated one from the Alexandria database"}, "values": {"net_doping_per_cm3": [1e+18, 1e+19, 1e+20, 1e+21], "seebeck_coefficient_microvolt_per_K": {"300 K": [-644, -446, -255, -101], "600 K": [-739, -541, -344, -159], "900 K": [-777, -578, -380, -185]}, "seebeck_coefficient_with_scattering_by_density_of_states_microvolt_per_K": {"300 K": [-560, -364, -178, -51], "600 K": [-685, -487, -293, -134], "900 K": [-758, -560, -364, -188]}, "seebeck_coefficient_by_axis_microvolt_per_K": {"a": {"300 K": [-626, -430, -252, -137], "600 K": [-743, -544, -348, -156], "900 K": [-770, -572, -374, -173]}, "b": {"300 K": [-634, -436, -244, -92], "600 K": [-732, -534, -338, -157], "900 K": [-778, -580, -382, -190]}, "c": {"300 K": [-659, -462, -270, -107], "600 K": [-746, -548, -351, -161], "900 K": [-776, -578, -380, -180]}}, "conductivity_over_relaxation_time_1e18_per_ohm_m_s": {"300 K": [0.0094, 0.093, 0.89, 6.7], "600 K": [0.0067, 0.067, 0.66, 5.7], "900 K": [0.0055, 0.055, 0.54, 5.0]}, "conductivity_over_relaxation_time_by_axis_1e18_per_ohm_m_s": {"a": {"300 K": [0.0015, 0.014, 0.13, 1.1], "600 K": [0.001, 0.01, 0.1, 0.94], "900 K": [0.00085, 0.0085, 0.084, 0.77]}, "b": {"300 K": [0.015, 0.15, 1.4, 9.6], "600 K": [0.0099, 0.099, 0.97, 8.1], "900 K": [0.0081, 0.081, 0.8, 7.2]}, "c": {"300 K": [0.012, 0.12, 1.1, 9.4], "600 K": [0.0091, 0.091, 0.9, 8.1], "900 K": [0.0076, 0.076, 0.75, 6.9]}}, "fermi_level_above_the_conduction_band_bottom_eV": {"300 K": [-0.13, -0.07, -0.01, 0.08], "600 K": [-0.33, -0.21, -0.08, 0.06], "900 K": [-0.54, -0.36, -0.18, 0.02]}, "conductivity_mass_in_electron_masses": {"300 K": [3.0, 3.0, 3.2, 4.2], "600 K": [4.2, 4.2, 4.3, 4.9], "900 K": [5.1, 5.1, 5.2, 5.7]}, "seebeck_mass_in_electron_masses": {"300 K": [3.2, 3.2, 3.3, 3.7], "600 K": [3.4, 3.4, 3.4, 3.3], "900 K": [3.0, 3.0, 3.0, 2.8]}, "highest_power_factor_over_relaxation_time_1e10_W_per_m_K2_s": {"300 K": 7.4, "600 K": 14, "900 K": 17}, "doping_at_that_power_factor_per_cm3": {"300 K": 4e+20, "600 K": 8e+20, "900 K": 1e+21}, "seebeck_coefficient_at_that_power_factor_microvolt_per_K": {"300 K": -149, "600 K": -173, "900 K": -185}, "gap_of_these_bands_eV": 4.38}, "ground_state": {"method": "r²SCAN", "program": "dft", "energy_above_hull_meV_per_atom": 73, "magnetic_order": "none"}, "notes_on_the_results": {"notes": ["The bands are r²SCAN's, corrected by a fit to HSE06's own levels at 38 k-points. Near the edges the fit misses a point that is left out of it by about 4 meV, on average.", "The bands have a gap of 4.38 eV, against a gap of 3.15 eV in r²SCAN with spin–orbit coupling.", "Within 0.3 eV of their bottom, the conduction bands have minima at the zone-boundary point k = (1, 0, 0) (one valley). Here k is in the reciprocal axes of the conventional cell. Valleys with a barrier of under 15 meV between them count as one.", "The highest power factor is sought among the dopings of 10¹⁷ to 10²¹ per cm³ that give the coefficient the carriers' own sign, and leave the Fermi level within 0.5 eV of the gap. At 900 K it is still rising at one of those limits.", "The remaining notes are on the crystal's structure and ground state.", "The crystal lies 73 meV per atom above another structure of this formula, a measured one (COD 9013413) in space group I4/mmm."]}, "run_times": {"this_property": ["r²SCAN+SOC single point with band energies, 5 runs (24 atoms, 3×3×3 k-mesh): from 22 s (bands at 12 k-points) to 70 s (bands at 58 k-points) on 16 vCPUs (Intel Xeon), summing to 3.4 min.", "Gaussian-process model of a hybrid's correction to the bands, 3 runs: 1 to 2 s each on 4 vCPUs (Intel Xeon), summing to 4 s.", "HSE06+SOC single point with band energies, 5 runs (24 atoms, 3×3×3 k-mesh, bands at 6 k-points, light settings): 2.0 to 2.5 min each on 32 vCPUs (Intel Xeon), summing to 11 min.", "BoltzTraP2, band interpolation and Boltzmann transport (24 atoms, 20 bands, 111 irreducible k-points): 4 s on 4 vCPUs (Intel Xeon).", "BoltzTraP2, band interpolation and search for valleys (24 atoms, 20 bands, 111 irreducible k-points): 2 s on 4 vCPUs (Intel Xeon).", "Together these used 7.0 vCPU-hours."]}}